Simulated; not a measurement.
{"formula": "Ba2TiS4", "space_group": "P2_1/m", "property": "point defect", "of": {"defect": "S vacancy", "site": ["S", "4f", -0.0097, 0.0059, 0.7241]}, "method": {"name": "r²SCAN+rVV10 supercell at one k-point, searched from several starting structures in PBEsol, corrected for its size, and set against HSE06's band edges", "program": "VASP 6.6.1, with our DFT code for the band edges and the permittivity, and pydefect 0.10.1 for the correction", "known_error": "Seven anion vacancies' levels were 0.6 eV from measured ones on average; formation energies were 0.5 eV off for Schottky and Frenkel pairs, nearly all in halides, and a like calculation of neutral oxygen vacancies was 0.8 eV off."}, "notes": ["The remaining notes are on the crystal's structure and ground state.", "The gap in r²SCAN+rVV10 is typically 20 to 30% too narrow, by our tests."], "caution": "Some of these results are doubtful; see the notes after them.", "structure": {"cell": {"a": 6.809, "b": 6.763, "c": 8.972, "beta": 109.54}, "sites": [["Ba", "2e", 0.2054, 0.25, 0.0388], ["Ba", "2e", 0.299, 0.25, 0.5794], ["Ti", "2e", 0.791, 0.25, 0.2116], ["S", "2e", 0.5777, 0.25, 0.3582], ["S", "2e", 0.63, 0.25, 0.9462], ["S", "4f", -0.0097, 0.0059, 0.7241]], "relaxed_in": "r²SCAN+rVV10", "starting_structure": "a calculated one from the Alexandria database"}, "values": {"host_band_gap_eV": 3.3, "stable_charges": [2, 1, 0], "further_charges_may_be_stable": true, "transition_levels": [{"charges": "+2/+1", "above_valence_band_eV": 1.52, "below_conduction_band_eV": 1.78}, {"charges": "+1/0", "above_valence_band_eV": 2.49, "below_conduction_band_eV": 0.81}], "formation_energy_with_fermi_level_at_valence_band_top_eV": {"+2": -1.26, "+1": 0.27, "0": 2.76}, "formation_energy_with_fermi_level_in_mid_gap_eV": 1.92, "growth_for_these_energies": {"favours_the_defect": "most", "chemical_potentials_from_elements_at_0_K_eV": {"S": -1.42}, "in_equilibrium_with": ["solid Ba₃TiS₅ from the Materials Project", "solid BaTi₁₂S₁₆ (structure by analogy)"]}, "opposite_growth": {"chemical_potentials_from_elements_at_0_K_eV": {"S": -0.11}, "in_equilibrium_with": ["solid BaTiS₃ from Alexandria", "solid BaS₃ from the Materials Project"], "adds_to_formation_energy_eV": 1.31}, "unpaired_electrons": {"+2": 0, "+1": 1, "0": 0}, "capture_of_a_carrier": {"charge_before": 2, "captures": "electron", "zero_phonon_line_eV": 1.78, "relaxation_energy_eV": 0.88, "mean_phonon_energy_meV": null, "huang_rhys_factor": null, "classical_barrier_to_nonradiative_capture_eV": null, "emission_peak_if_radiative_eV": 0.89, "emission_width_at_300_K_eV": 0.51}}, "ground_state": {"method": "r²SCAN+rVV10", "program": "our DFT code", "energy_above_hull_meV_per_atom": 0, "magnetic_order": "none"}, "notes_on_the_results": {"notes": ["Charges from +2 to 0 were calculated, in a supercell of 56 atoms whose images lie 11.5 Å apart. There, at one mean-value k-point, away from Γ, VASP relaxed eight defect structures with PBEsol, and then, with r²SCAN+rVV10, the best at each charge that the defect held. A relaxation stops, often at its first step in the second functional, once it is predicted to gain under 4 meV more in the first or 8 meV in the second, and that gain is counted. One that runs out of steps may have up to 50 meV left. The size correction (after Kumagai and Oba) uses a static permittivity of 9.8 to 15.8 by axis. Of three sites it is on the one that is lowest at a charge of +2, by 0.17 and 1.31 eV in PBEsol. Its other charges were started only there, and on another site its levels may differ.", "Aligned by the mean electrostatic potential, HSE06's valence-band top lies 0.35 eV below r²SCAN+rVV10's, and its conduction-band bottom 0.33 eV above r²SCAN+rVV10's, whose gap is 2.62 eV with the supercell's settings. Unless it is said below, a deep level stays put while those edges move, so its depth changes by that edge's shift.", "At a charge of +2, one S atom nearby moves 1.8 Å, to lie between two empty sites, and then has 2 Ti at 2.39 to 2.42 Å and 2 Ba at 3.21 Å, while one other S atom moves 1.1 Å towards the site. At a charge of +1, with one unpaired electron and 83% of the atoms' spin on one Ti, its nearest Ti (at first 2.23 Å away) moves about 0.15 Å outwards. At a charge of 0, its nearest Ti (at first 2.23 Å away) moves about 0.15 Å outwards.", "At a charge of +2 the defect can capture an electron from the conduction-band bottom, which frees 1.78 eV. The atoms then rearrange, by 18.7 amu^½ Å in mass-weighted distance, and give 0.88 eV to phonons, so the emission peaks at 0.89 eV. Of that relaxation, 0.17 eV is the correction for the cell's size, mostly for the ions' polarisation beyond it. The motion and its forces are only those within the cell. An atom moves by 1.5 Å or more, so that distance is too long if a like site lies nearer. By the forces that set off that motion, the phonons' mean energy is 18 meV, and so the Huang–Rhys factor is 48. That makes the band 0.30 eV wide at half its height in the cold, and 0.51 eV at 300 K. The two states' parabolas cross 0.23 eV up, which is the classical barrier to capture without light. Any error in HSE06's gap passes into these energies. One pair of parabolas doesn't describe so long a move, so the phonons' energy, the Huang–Rhys factor and the barrier can't be trusted. The electron is taken from its band's edge, though by this method it first traps itself in this crystal, by 0.19 eV, which would lower the zero-phonon line by as much. In our tests in GaN, this method's emission peaks were 0.15 to 0.9 eV too low.", "No run was made at a negative charge, since the search stops where PBEsol shows no level of the defect's own for more electrons, so such a state isn't ruled out.", "With the Fermi level less than 0.63 eV above the valence-band top its energy is below zero, so it would form until it had pushed the Fermi level back.", "Only the nearest neighbours are listed, so longer bonds may be left out. HSE06 often makes so wide a gap too narrow, by a few tenths of an eV or, in the widest, by over 2 eV, so levels may lie further from one edge or both than is given, and one just inside the true gap may be missed. The edges' error also passes into the formation energies of charged states, and of those with a shallow or localised carrier.", "Another form of this crystal is 3 meV per atom lower, so this one may be unstable to a distortion that this supercell can't hold."]}, "run_times": {"this_property": ["Our DFT code, r²SCAN single point, 2 runs (14 atoms): 12 s (24 k-points) and 25 s (96 k-points) on 4 vCPUs (AMD EPYC).", "Our DFT code, r²SCAN single point with band energies, 3 runs (14 atoms, 24 k-points): from 9 s (bands at 50 k-points) to 17 s (bands at 86 k-points) on 16 vCPUs (AMD EPYC), summing to 36 s.", "Our DFT code, r²SCAN single point with band energies (14 atoms, 24 k-points, bands at 10 k-points): 15 s on 4 vCPUs (AMD EPYC).", "Our DFT code, HSE06 single point with band energies (14 atoms, 24 k-points, bands at 3 k-points): 2.7 min on 16 vCPUs (AMD EPYC).", "Our DFT code, r²SCAN single point with band energies (14 atoms, 72 k-points, bands at 4 k-points): 21 s on 4 vCPUs (Intel Xeon).", "Our DFT code, r²SCAN DFPT Γ-point phonons, permittivity and Born charges with their ground state (14 atoms, 40 k-points, further k-points of its own for the field's response): 42 s on 16 vCPUs (AMD EPYC).", "pydefect, finite-size charge corrections, 10 runs: 2 s each on 4 vCPUs (AMD EPYC), summing to 20 s.", "Its runs, timed or not, include those on the perfect crystal, and any on an element, but not those behind its hull of competing phases."]}}